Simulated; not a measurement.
{"formula": "PdSe2", "space_group": "Pbcn", "property": "Bader charges", "method": {"name": "r²SCAN, with Bader's analysis of the density", "program": "our DFT code", "known_error": "In our tests on over 100 crystals, our DFT code's and VASP's mean charges of an element differed by 0.01 e in the median, and by about 0.3 e at most, in perchlorates, where our DFT code's match a calculation with all the electrons."}, "notes": ["A Bader charge is not an oxidation state: in a salt it's usually smaller, and in an alloy it also counts how the atoms share the space.", "Our own script averages the atoms' charges, and gives any maximum of the density on a bond between two like atoms of a non-metal or metalloid to those atoms.", "Electrons between the atoms, as in an electride, count as an atom's unless the density has a maximum there."], "caution": "The crystal's structure or ground state is in some doubt; see the notes after the results.", "values": {"mean_charges_e": {"Pd": 0.21, "Se": -0.11}, "mean_basin_volumes_Å3": {"Pd": 17.5, "Se": 22.4}}, "structure": {"cell": {"a": 5.007, "b": 7.26, "c": 6.86}, "sites": [["Pd", "4c", 0, 0.143, 0.25], ["Se", "8d", 0.199, 0.4087, 0.049]], "relaxed_in": "r²SCAN", "starting_structure": "a calculated one from the Open Quantum Materials Database"}, "ground_state": {"method": "r²SCAN", "program": "our DFT code", "energy_above_hull_meV_per_atom": 110, "magnetic_order": "none"}, "notes_on_the_results": {"notes": ["The remaining notes are on the crystal's structure and ground state.", "The crystal lies 110 meV per atom above another structure of this formula, a measured one (COD 1539273) in space group Pbca."]}, "run_times": {"this_property": ["Our DFT code, r²SCAN single point with Bader charges (12 atoms, 350 k-points): 28 s on 4 vCPUs (AMD EPYC)."]}}